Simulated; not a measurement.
{"formula": "Na2MgCdF6", "space_group": "P2_1/c", "property": "relaxed structure and formation energy", "method": {"name": "r²SCAN", "program": "dft", "known_error": "On oxides and halides in our tests, it missed measured formation enthalpies by 0.07 eV per atom and volumes by 1% on average. Its competing phases and elements may have used any of our builds. Put on one zero, their energies agreed within 0.13 meV per atom in nine of ten, but about one magnetic run in fifty ended in another state."}, "notes": ["A learned potential took the relaxation's first steps, and DFT finished it. No distortion of lower symmetry was looked for, except any that an order of spins or orbitals brings, so the crystal may be unstable against one.", "The hull is built from a list of measured and predicted phases of these elements, in the same method. Most of those were relaxed by a learned potential and then loosely by DFT, which in a few left the potential's cell as it was.", "A label such as F1 counts that element's sites, in the structure's order.", "The formation energy is relative to bcc Na, hcp Mg, hcp Cd and F₂ molecules.", "Our list of phases has no other structure of this formula, so none was compared.", "The gap of a halide in r²SCAN is typically 25 to 35% too narrow, by our tests."], "structure": {"cell": {"a": 5.477, "b": 5.731, "c": 9.62, "beta": 124.52}, "sites": [["Na", "4e", 0.2332, 0.0609, 0.7517], ["Mg", "2a", 0, 0, 0], ["Cd", "2d", 0.5, 0, 0.5], ["F", "4e", 0.1039, 0.2107, 0.4296], ["F", "4e", 0.2334, 0.6813, 0.44], ["F", "4e", 0.3565, 0.0565, 0.2337]], "relaxed_in": "r²SCAN", "before_relaxation": {"source": "a calculated one from the Alexandria database", "space_group": "P2_1/c", "cell": {"a": 5.589, "b": 5.819, "c": 9.813, "beta": 124.53}, "sites": [["Na", "4e", 0.2356, 0.0569, 0.752], ["Mg", "2a", 0, 0, 0], ["Cd", "2d", 0.5, 0, 0.5], ["F", "4e", 0.1059, 0.2117, 0.4305], ["F", "4e", 0.233, 0.6818, 0.4408], ["F", "4e", 0.354, 0.0556, 0.2333]]}}, "values": {"formation_energy_eV_per_atom": -3.076, "energy_above_hull_meV_per_atom": 20, "cohesive_energy_eV_per_atom": 4.1, "band_gap_eV": 5.67, "gap_is_direct": true, "least_direct_gap_eV": 5.67, "density_g_per_cm3": 3.96, "volume_Å3_per_atom": 12.44, "magnetic_order": "none", "dimensions_of_bonding": 3, "is_polar": false, "nearest_neighbours_Å": {"Mg–F": 1.97, "Cd–F": 2.2, "Na–F": 2.27}, "neighbours": {"Na": "8 F at 2.27 to 2.89 Å [1 more F at 3.38 Å]", "Mg": "6 F (2 at 1.97, 2 at 1.99 and 2 at 2.00 Å) [MgF₆ octahedron]", "Cd": "6 F (2 at 2.20, 2 at 2.23 and 2 at 2.24 Å) [CdF₆ octahedron, angles 86 to 94°]", "F1": "1 Mg at 1.99 Å, 1 Cd at 2.23 Å and 3 Na (1 at 2.29, 1 at 2.55 and 1 at 2.89 Å)", "F2": "1 Mg at 1.97 Å, 1 Cd at 2.20 Å and 3 Na (1 at 2.28, 1 at 2.60 and 1 at 2.83 Å)", "F3": "1 Mg at 2.00 Å, 1 Cd at 2.24 Å and 2 Na at 2.27 and 2.33 Å"}, "shortest_distances_of_other_pairs_Å": {"Na–Cd": 3.2, "Na–Mg": 3.21, "Na–Na": 3.83, "Mg–Cd": 3.96}, "lowest_mixture_of_other_formulas": [{"formula": "NaMgF3", "space_group": "Pnma", "share_of_atoms": 0.5, "formation_energy_eV_per_atom": -3.513, "structure_is_from": "the Materials Project"}, {"formula": "CdF2", "space_group": "Fm-3m", "share_of_atoms": 0.3, "formation_energy_eV_per_atom": -2.495, "structure_is_from": "the Materials Project"}, {"formula": "NaF", "space_group": "Fm-3m", "share_of_atoms": 0.2, "formation_energy_eV_per_atom": -2.951, "structure_is_from": "the Materials Project"}], "energy_above_that_mixture_meV_per_atom": 20}, "notes_on_the_results": {"notes": ["Through its 8 F, Na shares faces with 1 Mg and 1 Cd, edges with 4 Na, 2 Mg and 2 Cd, and corners with 6 Na, 1 Mg and 1 Cd. Through its 6 F, Mg shares faces with 2 Na, edges with 4 Na, and corners with 2 Na and 6 Cd. Through its 6 F, Cd shares faces with 2 Na, edges with 4 Na, and corners with 2 Na and 6 Mg.", "No moments survive from a start with parallel spins.", "The band gap is direct, at Γ."]}, "run_times": {"relaxation_and_ground_state": ["The learned potential PET-MAD, first guess at the structure, which DFT may not use (20 atoms): 19 s on 4 vCPUs (AMD EPYC).", "r²SCAN single point (20 atoms, 36 k-points, spin-polarised): 21 s on 4 vCPUs (Intel Xeon).", "r²SCAN single point (20 atoms, 150 k-points): 16 s on 16 vCPUs (Intel Xeon).", "r²SCAN relaxation (20 atoms, 36 k-points, 4 steps): 8 s on 16 vCPUs (Intel Xeon).", "r²SCAN single point with band energies (20 atoms, 36 k-points, bands at 95 k-points): 7 s on 16 vCPUs (AMD EPYC).", "r²SCAN single point with band energies (20 atoms, 36 k-points, bands at 18 k-points): 19 s on 4 vCPUs (Intel Xeon).", "Together these used 12 vCPU-minutes."]}}